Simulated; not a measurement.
{"formula": "Ga2MoO6", "space_group": "P4_2/mnm", "property": "Bader charges", "method": {"name": "r²SCAN, with Bader's analysis of the density", "program": "our DFT code", "known_error": "In our tests on over 100 crystals, our DFT code's and VASP's mean charges of an element differed by 0.01 e in the median, and by about 0.3 e at most, in perchlorates, where our DFT code's match a calculation with all the electrons."}, "notes": ["A Bader charge is not an oxidation state: in a salt it's usually smaller, and in an alloy it also counts how the atoms share the space.", "Our own script averages the atoms' charges, and gives any maximum of the density on a bond between two like atoms of a non-metal or metalloid to those atoms."], "structure": {"cell": {"a": 4.58, "c": 8.853}, "sites": [["Ga", "4e", 0, 0, 0.3364], ["Mo", "2a", 0, 0, 0], ["O", "4f", 0.2986, 0.2986, 0], ["O", "8j", 0.3041, 0.3041, 0.3393]], "relaxed_in": "r²SCAN", "starting_structure": "a calculated one from the Alexandria database"}, "values": {"mean_charges_e": {"Ga": 2.06, "Mo": 2.94, "O": -1.18}, "mean_basin_volumes_Å3": {"Ga": 6.9, "Mo": 8.3, "O": 11.8}}, "ground_state": {"method": "r²SCAN", "program": "our DFT code", "energy_above_hull_meV_per_atom": 72, "magnetic_order": "none"}, "notes_on_the_results": {"notes": ["The remaining notes are on the crystal's structure and ground state.", "At its size, the gap in r²SCAN is typically 20 to 40% too narrow, by our tests, and can be under half the real one."]}, "run_times": {"this_property": ["Our DFT code, r²SCAN single point with Bader charges (18 atoms, 192 k-points): 19 s on 4 vCPUs (AMD EPYC)."]}}